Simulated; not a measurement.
{"formula": "EuB6", "space_group": "Pm-3m", "property": "relaxed structure and ground state", "method": {"name": "LDA", "program": "dft", "in_general": "The crystal is relaxed with density functional theory in a plane-wave PAW code, using LDA, the local density approximation, with spin. DFT starts from a learned potential's guess (PET-MAD or PET-OMat) where that lies near the starting structure, and from the starting structure too where the guess goes far. A few collinear magnetic orders are tried wherever a moment survives, and the relaxation keeps the starting symmetry unless such an order lowers it. All this is at 0 K, for perfectly ordered crystals, without zero-point energy, spin–orbit coupling, a Hubbard U or long-range dispersion forces.", "caveats": ["Its PAW files were made for PBE, and in tests two programs' LDA formation energies typically differed by 0.01 eV per atom, and by 0.02 in oxides."]}, "notes": ["Eu's 4f electrons are in the valence. Functionals often place such levels poorly, and we haven't tested LDA on them."], "structure": {"cell": {"a": 4.089}, "sites": [["Eu", "1a", 0, 0, 0], ["B", "6f", 0.2009, 0.5, 0.5]], "relaxed_in": "LDA", "starting_structure": "a measured one from the Crystallography Open Database", "before_relaxation": {"space_group": "Pm-3m", "cell": {"a": 4.19}, "sites": [["Eu", "1a", 0, 0, 0], ["B", "6f", 0.2043, 0.5, 0.5]]}}, "values": {"volume_Å3_per_atom": 9.76, "density_g_per_cm3": 5.27, "formation_energy_eV_per_atom": -0.495, "band_gap_eV": 0.0, "magnetic_order": "antiferromagnetic", "net_spin_moment_μB_per_formula_unit": 0.0, "largest_atomic_spin_moment_μB": 6.61}, "measured": ["Measured at an unlisted temperature: a = 4.190 Å (Tarascon et al., Solid State Communications, 1981; COD 1008905). The relaxed volume is 7.1% smaller. In the measured cell, the relaxed fractional coordinates put every atom within 0.02 Å of its measured place."], "notes_on_the_results": {"notes": ["Relaxed EuB₆: space group Pm-3m, 7 atoms in the primitive cell, 9.76 Å³ per atom, 5.27 g/cm³", "Neighbours: Eu has 24 B at 3.01 Å. B has 5 B (1 at 1.64 and 4 at 1.73 Å) and 4 Eu at 3.01 Å.", "Formation energy: −0.495 eV per atom, from bcc Eu (space group Im-3m, antiferromagnetic in LDA) and α-rhombohedral B (space group R-3m).", "Magnetism: antiferromagnetic, with no net moment. Spins are opposed in 1/3 of the Eu–Eu pairs at 4.09 Å and in 2/3 at 5.78 Å. The spins form alternating (100) layers, 4.1 Å apart. The moments within atomic spheres, whose radii are about 0.4 of each atom's shortest bond and so grow with it, are Eu ±6.61 μB.", "This is the lowest state found from four collinear starts. On the structure relaxed from parallel spins, rougher runs with fewer k-points give the states these energies in meV per Eu, by the share of Eu–Eu pairs that are opposed: parallel, 0; this order (1/3 at 4.09 Å), +0.1; 2/3 at 4.09 Å, +0.5; all at 4.09 Å, +6.3. With the full k-points, and relaxed only where that promised a gain, this state lies 4.1 meV per Eu below parallel spins. This order promised next to none, so its structure is the one to which the parallel start relaxed.", "Band gap (LDA): none, so it is a metal. The density of states at the Fermi level, averaged over about 0.1 eV, is 0.38 per eV per atom."]}, "run_times": {"this_calculation": ["LDA single point, 8 runs (spin-polarised): from 1 s (7 atoms, 128 k-points) to 6 s (7 atoms, 1,372 k-points) on 4 vCPUs, summing to 31 s.", "LDA single point (14 atoms, 864 k-points, spin-polarised): 7 s on 16 vCPUs (AMD EPYC).", "LDA relaxation (7 atoms, 9×9×9 k-mesh, spin-polarised, 5 steps): 11 s on 4 vCPUs (AMD EPYC).", "LDA single point with band energies (14 atoms, 864 k-points, bands at 160 k-points, spin-polarised): 16 s on 16 vCPUs (Intel Xeon).", "Together these used 8.9 vCPU-minutes."]}}